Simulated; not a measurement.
{"formula": "Rb2HfO3", "space_group": "Cmcm", "property": "electric field gradients and quadrupole couplings", "method": {"name": "r²SCAN", "program": "dft", "known_error": "In our tests on 74 crystals, 83 quadrupole couplings of various elements lay typically 10% from the measured ones, and within 25% four times in five, though small ones can be far off."}, "notes": ["The gradients are for atoms at rest. Vzz is the tensor's principal value of largest size. A coupling is the size of eQVzz/h, for the isotope's tabulated quadrupole moment Q (Stone, IAEA, INDC(NDS)-0833, 2021). A site's number counts its element's sites in the structure's order.", "Spin–orbit coupling is left out, which can move the gradients at and beside Hf. In our tests it moved some heavy elements' by next to nothing, and Bi's in Bi₂Se₃ by over half.", "The remaining notes are on the crystal's structure and ground state.", "The gap in r²SCAN is typically 20 to 30% too narrow, by our tests."], "caution": "Some of these results are doubtful; see the notes after them.", "values": {"sites": {"Rb": {"Vzz_1e21_V_per_m2": -3.22, "asymmetry": 0.77, "Vzz_axis": "along b", "isotope": "87Rb", "quadrupole_coupling_size_MHz": 10.4, "highest_NQR_line_MHz": 5.69}, "Hf": {"Vzz_1e21_V_per_m2": 13.5, "asymmetry": 0.95, "isotope": "177Hf", "quadrupole_coupling_size_MHz": 1101, "highest_NQR_line_MHz": 213}, "O1": {"Vzz_1e21_V_per_m2": -2.47, "asymmetry": 0.13, "isotope": "17O", "quadrupole_coupling_size_MHz": 1.53, "highest_NQR_line_MHz": 0.457}, "O2": {"Vzz_1e21_V_per_m2": 0.82, "asymmetry": 0.39, "isotope": "17O", "quadrupole_coupling_size_MHz": 0.507, "highest_NQR_line_MHz": 0.148}}}, "structure": {"cell": {"a": 10.738, "b": 7.4, "c": 5.834}, "sites": [["Rb", "8g", 0.1623, 0.1419, 0.25], ["Hf", "4c", 0, 0.5859, 0.25], ["O", "4c", 0, 0.8429, 0.25], ["O", "8e", 0.3759, 0, 0]], "relaxed_in": "r²SCAN", "starting_structure": "a calculated one, made by putting other elements into a structure from the Materials Project or the Crystallography Open Database and relaxing it with the learned potential PET-OMat"}, "ground_state": {"method": "r²SCAN", "program": "dft", "energy_above_hull_meV_per_atom": 0, "magnetic_order": "none"}, "notes_on_the_results": {"notes": ["Where the asymmetry is near 1, Vzz's sign and axis say little."]}, "run_times": {"this_property": ["r²SCAN single point with electric field gradients (12 atoms, 160 k-points): 13 s on 4 vCPUs (Intel Xeon)."]}}